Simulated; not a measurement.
{"material": "amorphous Zn₃₄In₃₀Zr₂₅Ga₁₁ oxide", "family": "amorphous oxide semiconductors", "design": {"base": "Zn", "second": "Ga", "second_percent": 11, "third": "Zr", "third_percent": 25, "fourth": "In", "fourth_percent": 30}, "nominal_atomic_percent": {"Ga": 4.48, "In": 12.22, "O": 59.27, "Zn": 13.85, "Zr": 10.18}, "method": "One cell of this glass, which learned potentials quenched from the melt and DFT then relaxed. One cell's values scatter about the glass's. Springs kept the hot anions from pairing. So fast a quench leaves more disorder than a real glass has, and the composition may really crystallise or unmix. VASP then calculated the cells in r²SCAN+rVV10 at one k-point, without spin. A cell counts as relaxed if no force is over 0.15 eV/Å. A learned potential proposes how the ions follow a strain or a field, and directions in which it slides are pinned. That can leave one cell's modulus a fifth too high. The moduli are Voigt's averages, an upper bound. Neighbours are counted within 1.32 times the cation's usual distance to its three nearest anions, and their means are over the cations. The mean bond length averages each kind of bond's median. The formation energy is from the elements' crystals and molecules, whose runs had their own cutoff and k-meshes, with no correction. The electrons' responses are plain r²SCAN's. ε∞ is from our DFT code, by perturbation theory on a 3×3×3 mesh, with the cells as VASP had relaxed them. The ions' part of κ is VASP's, with Born charges from a finite field at one k-point. The spectrum is VASP's, of independent electrons on a 3×3×3 mesh, with the empty bands raised by HSE06's shift. Tauc's line is fitted where α is 30,000 to 200,000 per cm, and no gap is given where it ends well below the cells' lowest transitions. The index is at 633 nm, from our DFT code's ε∞, with that spectrum's dispersion.", "check_against_measurements": {"summary": "Against measurements on dense films and bulk glasses of oxides and oxynitrides, this method's mean error, and its root-mean-square error in a change, were: density 1% low and 5% (45 cases); Young's modulus 18% low and 21% (29 cases); index 1% high and 3% (34 cases); dielectric constant κ 3% low and 37% (76 cases); Tauc gap 13% low and 23% (31 cases, and 1 with no value). Over amorphous materials of all sorts, they were 1% high and 2% for 50 bond lengths, and 1% high and 13% for 53 coordination numbers. No formation energy or thermal conductivity was compared. Those cases had ε∞ from VASP's finite field at one k-point, so the index and κ with our DFT code's ε∞ haven't been compared with measurements.", "properties": {"density": {"bar": "met", "least_change_taken_as_resolved": "12%"}, "Young's modulus": {"bar": "missed, with an error in a change of 21% (23% among films), against a bar of 11% and 64% for predicting no change", "least_change_taken_as_resolved": "26%"}, "refractive index": {"bar": "missed, with an error in a change of 4.1% among films, against a bar of 3.5% and 19% for predicting no change", "least_change_taken_as_resolved": "7%"}, "dielectric constant κ": {"bar": "missed, with an error in a change of 37% (45% among films), against a bar of 15% and 90% for predicting no change", "least_change_taken_as_resolved": "57%"}, "mean bond length": {"bar": "missed, with an error in a change of 2.7% among films, against a bar of 2% and 22% for predicting no change", "least_change_taken_as_resolved": "4%"}, "mean coordination number": {"bar": "missed, with an error in a change of 13% (15% among films), against a bar of 10% and 69% for predicting no change", "least_change_taken_as_resolved": "17%"}}}, "atoms_in_the_cell": {"Ga": 5, "In": 13, "O": 61, "Zn": 14, "Zr": 10}, "density_g_per_cm3": 5.96, "youngs_modulus_gpa": 110.821, "mean_coordination": 5.167, "mean_bond_length_angstrom": 2.078, "formation_energy_ev_per_atom": -2.27, "static_dielectric_constant": 16.689, "refractive_index": 2.116, "bulk_modulus_gpa": 109.431, "shear_modulus_gpa": 41.624, "electronic_dielectric_constant": 4.305, "hse06_gap_between_levels_at_gamma_ev": 3.162, "failures": [], "structure_from_the_learned_potential": {"cubic_cell_side_angstrom": 10.921, "positions_angstrom": {"Ga": [[3.197, 6.753, 0.292], [6.394, 10.435, 3.6], [2.62, 1.668, 8.134], [10.452, 4.369, 2.144], [2.75, 6.694, 8.607]], "In": [[2.398, 2.516, 3.458], [8.248, 4.252, 10.061], [1.654, 7.423, 5.819], [9.083, 9.486, 1.472], [6.248, 6.726, 9.521], [2.071, 10.665, 4.883], [2.21, 3.344, 0.087], [7.796, 7.612, 5.086], [1.266, 9.881, 8.227], [0.458, 4.41, 7.991], [10.486, 7.337, 2.877], [4.933, 3.74, 1.308], [7.016, 0.637, 0.374]], "O": [[9.287, 8.765, 3.836], [6.75, 6.946, 3.45], [5.55, 6.937, 5.887], [3.999, 2.683, 7.444], [6.724, 4.681, 8.527], [0.987, 4.055, 3.397], [6.513, 5.057, 0.121], [2.44, 5.022, 7.965], [4.916, 9.937, 2.657], [3.225, 2.122, 1.598], [6.389, 1.253, 4.242], [3.053, 5.099, 1.076], [4.04, 6.796, 2.937], [8.093, 9.936, 10.526], [0.116, 6.128, 6.612], [3.3, 0.076, 8.748], [3.509, 1.384, 4.769], [7.589, 10.623, 2.247], [5.062, 0.08, 6.722], [1.29, 2.603, 9.168], [6.285, 7.531, 0.601], [6.537, 9.348, 5.067], [6.54, 2.382, 1.182], [9.957, 0.156, 8.631], [4.129, 3.254, 10.319], [1.165, 10.779, 10.246], [7.247, 2.474, 6.51], [3.382, 9.007, 5.109], [2.946, 5.759, 5.167], [3.812, 4.15, 3.339], [10.297, 3.396, 6.556], [9.267, 0.656, 5.974], [7.409, 10.517, 7.944], [8.827, 4.475, 1.18], [8.287, 5.759, 6.075], [9.602, 5.535, 3.509], [0.742, 1.28, 4.154], [0.08, 8.632, 1.137], [5.11, 10.684, 0.004], [0.52, 5.899, 1.476], [8.87, 8.471, 6.738], [9.053, 2.413, 9.523], [6.327, 4.577, 2.785], [5.31, 4.085, 5.643], [10.696, 8.446, 9.131], [1.508, 0.817, 6.914], [8.992, 7.273, 1.14], [10.092, 5.282, 9.426], [9.197, 2.687, 3.448], [2.263, 10.349, 2.667], [9.931, 0.539, 1.098], [0.317, 2.891, 0.911], [1.647, 6.755, 10.108], [5.488, 8.719, 8.349], [4.222, 6.502, 9.679], [1.438, 7.417, 3.719], [8.265, 7.242, 9.171], [6.447, 1.555, 9.139], [0.724, 9.384, 6.024], [3.228, 8.449, 0.902], [2.627, 8.177, 7.588]], "Zn": [[7.721, 3.196, 2.398], [0.031, 1.708, 5.961], [1.641, 9.722, 0.895], [5.391, 3.277, 8.955], [9.353, 6.65, 7.527], [6.986, 4.488, 6.618], [9.793, 9.748, 5.517], [10.471, 1.456, 2.655], [3.36, 8.655, 3.086], [9.939, 4.864, 5.271], [3.842, 0.334, 1.701], [5.191, 8.962, 0.946], [8.194, 1.78, 4.809], [3.573, 4.493, 6.518]], "Zr": [[5.293, 10.705, 8.818], [5.17, 5.687, 4.201], [10.688, 1.283, 10.318], [5.001, 8.815, 6.306], [8.287, 1.347, 7.878], [2.302, 5.627, 3.05], [7.352, 6.165, 1.688], [10.61, 6.991, 10.614], [5.183, 1.86, 5.77], [8.767, 9.227, 8.721]]}}, "structure_relaxed_by_dft": {"cubic_cell_side_angstrom": 10.898, "positions_angstrom": {"Ga": [[3.213, 6.744, 0.306], [6.382, 10.412, 3.604], [2.628, 1.666, 8.136], [10.402, 4.337, 2.166], [2.751, 6.672, 8.592]], "In": [[2.382, 2.508, 3.456], [8.222, 4.246, 10.04], [1.654, 7.41, 5.809], [9.049, 9.455, 1.46], [6.247, 6.735, 9.497], [2.069, 10.638, 4.866], [2.192, 3.351, 0.084], [7.786, 7.587, 5.073], [1.276, 9.86, 8.208], [0.453, 4.388, 7.975], [10.46, 7.322, 2.871], [4.913, 3.725, 1.295], [7.029, 0.653, 0.363]], "O": [[9.26, 8.757, 3.816], [6.715, 6.93, 3.453], [5.529, 6.906, 5.892], [4.003, 2.683, 7.428], [6.705, 4.692, 8.509], [0.961, 4.047, 3.439], [6.479, 5.048, 0.133], [2.433, 4.995, 7.95], [4.899, 9.919, 2.66], [3.199, 2.12, 1.592], [6.39, 1.265, 4.227], [3.039, 5.077, 1.074], [4.015, 6.769, 2.887], [8.063, 9.898, 10.494], [0.129, 6.103, 6.596], [3.3, 0.058, 8.741], [3.506, 1.373, 4.755], [7.564, 10.597, 2.236], [5.046, 0.072, 6.714], [1.275, 2.6, 9.155], [6.285, 7.523, 0.601], [6.518, 9.318, 5.071], [6.513, 2.372, 1.189], [9.943, 0.156, 8.598], [4.109, 3.218, 10.285], [1.158, 10.761, 10.224], [7.238, 2.48, 6.487], [3.374, 8.98, 5.087], [2.945, 5.76, 5.152], [3.779, 4.141, 3.343], [10.257, 3.378, 6.55], [9.246, 0.655, 5.953], [7.394, 10.5, 7.916], [8.785, 4.459, 1.177], [8.281, 5.748, 6.069], [9.54, 5.539, 3.502], [0.733, 1.265, 4.145], [0.078, 8.61, 1.124], [5.108, 10.68, 0.013], [0.514, 5.87, 1.484], [8.858, 8.445, 6.718], [9.04, 2.42, 9.489], [6.293, 4.558, 2.786], [5.298, 4.07, 5.62], [10.694, 8.429, 9.089], [1.519, 0.822, 6.898], [8.975, 7.247, 1.137], [10.074, 5.267, 9.405], [9.206, 2.708, 3.412], [2.251, 10.341, 2.662], [9.873, 0.539, 1.079], [0.313, 2.869, 0.931], [1.648, 6.733, 10.097], [5.498, 8.686, 8.352], [4.227, 6.471, 9.663], [1.435, 7.405, 3.709], [8.28, 7.229, 9.166], [6.449, 1.563, 9.116], [0.728, 9.36, 6.018], [3.226, 8.457, 0.885], [2.656, 8.164, 7.568]], "Zn": [[7.682, 3.184, 2.412], [0.04, 1.701, 5.952], [1.633, 9.711, 0.896], [5.376, 3.288, 8.928], [9.343, 6.621, 7.524], [6.968, 4.492, 6.599], [9.775, 9.73, 5.494], [10.464, 1.435, 2.631], [3.345, 8.634, 3.064], [9.923, 4.849, 5.254], [3.847, 0.344, 1.674], [5.197, 8.954, 0.957], [8.203, 1.803, 4.788], [3.561, 4.478, 6.494]], "Zr": [[5.302, 10.68, 8.811], [5.134, 5.677, 4.194], [10.665, 1.289, 10.291], [4.976, 8.785, 6.307], [8.279, 1.357, 7.844], [2.268, 5.61, 3.031], [7.334, 6.145, 1.697], [10.586, 6.981, 10.582], [5.176, 1.853, 5.753], [8.754, 9.212, 8.684]]}}, "run_times": ["r²SCAN response to a field in our DFT code, 4 runs (98 to 103 atoms): 28 to 31 s each on one H100."]}